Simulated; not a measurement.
{"formula": "BiOBr", "space_group": "P4/nmm", "property": "the electronic and static permittivities, Born charges and optical vibrations at Γ", "method": {"name": "the dielectric response, starting from the crystal as relaxed in PBE", "program": "our DFT code", "run_in": "PBE", "as_run": ["Our DFT code calculated the response to a field and the vibrations at Γ by perturbation theory in PBE, for the relaxed crystal."], "by_quantity": ["birefringence: PBE, of the electrons alone, at long wavelengths; in size", "refractive index: PBE, of the electrons alone, at long wavelengths"], "in_general": "Perturbation theory gives the electronic permittivity and, except in most magnets, the Born charges. Where it can't take the ground state's functional, another stands in. Harmonic vibrations give the ions' part. Against measurements, r²SCAN's electronic permittivity was typically 5% off (HSE06's 2%), at worst 31% high or 66% low, and the top frequency 3%. Across 120 crystals, r²SCAN's static permittivity was typically 4% off below 20, and 21% above. Our DFT code gives the electrons' response and force constants. A repeat uses VASP. Our own scripts take slopes where runs give only forces or Berry phases, impose symmetry and sum rules, find the modes, and apply Gonze and Lee's formulas."}, "notes": ["Our DFT code calculated the response to a field and the vibrations at Γ by perturbation theory in PBE, for the relaxed crystal."], "values": {"electronic_permittivity": 5.46, "static_permittivity": 50.4, "refractive_index": 2.337, "birefringence": 0.614, "lowest_optical_vibration_at_Γ_in_cm⁻¹": 48, "highest_vibration_at_Γ_without_the_longitudinal_shift_in_cm⁻¹": 464, "highest_vibration_at_Γ_with_the_longitudinal_shift_in_cm⁻¹": 493}, "structure": {"origin_choice": 2, "cell": {"a": 3.948, "c": 9.459}, "sites": [["Bi", "2c", 0.25, 0.25, 0.1339], ["O", "2a", 0.75, 0.25, 0], ["Br", "2c", 0.25, 0.25, 0.6954]], "relaxed_in": "PBE", "starting_structure": "a measured one from the Crystallography Open Database"}, "notes_on_the_results": {"notes": ["Electronic permittivity ε∞, with the ions held: 6.37 in the plane of a and b and 3.65 along c, with a mean of 5.46. Well below the gap and above the vibrations, the mean gives a refractive index of 2.337, and the birefringence is 0.614, with the lower index for a field along c.", "Born charges in e, as means over directions: Bi +4.47 (principal values +2.23, +5.60 and +5.60), O −2.81 (principal values −3.48, −3.48 and −1.47), Br −1.67 (principal values −2.12, −2.12 and −0.76).", "Static permittivity, with the ions free and the cell held: 73.1 in the plane of a and b and 4.95 along c, with a mean of 50.4. Of the 44.9 that the ions add to the mean, 39.4 comes from the vibration at 48 cm⁻¹ (kinetic energy 71% Br and 29% Bi) and 5.08 from that at 257 cm⁻¹ (94% O). The polar vibrations' mean frequency, weighted by what each adds and taken over inverse squares, is 52 cm⁻¹.", "Optical vibrations at Γ, without the longitudinal shift, in cm⁻¹: 48* (×2), 54 (×2), 68 (×2), 95, 109*, 157, 257* (×2), 361, 414 (×2), 464*. Those marked * are infrared-active. The lowest one's kinetic energy is 71% Br and 29% Bi, and the highest one's 94% O. With the field that a long polar wave brings, the highest frequency in any direction is 493 cm⁻¹."]}, "run_times": {"this_calculation": ["Our DFT code, PBE DFPT Γ-point phonons, permittivity and Born charges with their ground state (6 atoms, 100 k-points, 400-point k-mesh for the field's response in a reduced basis): 38 s on 4 vCPUs (AMD EPYC)."]}}